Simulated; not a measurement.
{"material": "amorphous SiO₂/largely crystalline HfO₂ with an oxide layer of 75% V and 25% Nb", "family": "dipole layers between amorphous silica and largely crystalline hafnia", "design": {"dopant": "V", "codopant": "Nb", "share": 25}, "added_cations_1e14_per_cm2": {"Nb": 1.81, "V": 5.44}, "method": "Learned potentials made this structure. NEP89 quenched the two films, and PET-MAD relaxed them, and then, with every mass set to 25 u, melted the middle of the stack at 5000 K, held it at 3200 K for 4.5 ps, cooled it to 1400 K in 9 ps and then to 100 K, and relaxed it. r²SCAN at 500 eV (PAW, Γ point, dipole correction) then relaxed it for up to 12 steps, towards 0.12 eV/Å. Atoms tagged 0 stayed where the potentials put them, and those tagged 2 moved as one body. The undoped stacks' and crystalline oxides' values were calculated beforehand in the DFT code, with the same PAW files. A threshold shift is the vacuum step of a blank, which is the same stack with a layer of HfO₂, less this stack's.", "check_against_measurements": "This method missed its check: for six elements, differences between mean shifts were 0.32 V off, where 0.25 was allowed and predicting no change gives 0.44. That supports a large change's direction, and not its size. The other quantities are unchecked. No measured shift was compared for Nb. No measured shift was compared for V.", "limits": "There is no silicon channel, gate metal or fixed charge, and the layer was put at the interface by hand. The potentials have no explicit long-range electrostatics. PET-MAD's energies favour large dipoles more than r²SCAN's do, so it probably exaggerates differences between layers. The slab's free faces can set its gap. The melt's height is fixed by an assumed volume for each oxide, which the added thickness mostly repeats.", "note": "This is one small glass. Its step scatters from glass to glass by 0.6 to 1.2 V, depending on the layer, so only the mean of many is a prediction. A state's shares are as the DFT code divides it among the atoms, and another division would give other shares.", "zero_of_the_shifts": "The blank only adds HfO₂ to HfO₂, which should shift nothing, yet its vacuum step lies 0.26 ± 0.05 V from that of the stack with no layer, for an unknown cause. So the zero of these shifts is unsure by about that much, and those from the blank were mostly more negative than the measured ones.", "threshold_shift_of_all_cells_V": {"mean": -0.271, "standard_error": 0.072, "cells": 125, "mean_from_the_stack_with_no_layer": -0.012}, "r2SCAN": {"vacuum_step_hafnia_less_silica_eV": -2.181, "slab_gap_eV": 2.023, "highest_filled_state_shares": {"O": 0.95, "Si": 0.0, "Hf": 0.04, "V": 0.01, "Nb": 0.0}, "lowest_empty_state_shares": {"O": 0.24, "Si": 0.0, "Hf": 0.03, "V": 0.73, "Nb": 0.0}, "threshold_shift_V": 1.078, "largest_force_left_eV_per_angstrom": 0.068, "dopants": {"Nb": {"effective_coordination_number": 4.31, "oxygen_bond_angstrom": 1.903, "share_of_its_oxygens_on_Si": 0.0, "share_of_its_oxygens_on_Hf": 0.67}, "V": {"effective_coordination_number": 3.86, "oxygen_bond_angstrom": 1.721, "share_of_its_oxygens_on_Si": 0.09, "share_of_its_oxygens_on_Hf": 0.48}}, "Si_O_Si_bridges": 47, "oxygens_on_one_Si": 2, "O_O_bonds": 0}, "structure_from_the_learned_potentials": {"cell_angstrom": [10.5, 10.5, 30.0], "elements": "O Si O Si O O Si Si O Si O Si O O O O Si O O O O Si Si O O O Si O O O O O Si O O O O Si O O O O Si O O Si Si Si O O O Si O O Si O O O O O O Si Si O O O O O Si Si Si Si O O O O O Hf O Hf O Hf O O O O Hf O O O Hf O O O Hf Hf O O O O O Hf O O O Hf O O O O O Hf Hf Hf Hf Hf Hf O O Hf O O O O Hf Hf O Hf O O Hf O Hf O O O O Hf Hf Hf O O O O O V O O V O O O O V O O O O O O Nb O Nb V V O O O O O O V", "tags": "1100011110000011101010000110011010101000100101000000110010011111111111001212111211112212122112111112212212221221121221222122121222221111221212111111111111111111111111111111", "positions_angstrom": [[1.276, 8.342, 13.471], [6.944, 2.229, 11.247], [5.775, 4.204, 5.568], [0.482, 7.724, 6.212], [7.397, 4.171, 7.578], [2.77, 3.778, 9.999], [5.699, 10.234, 11.041], [2.577, 8.626, 12.527], [6.865, 3.499, 12.24], [7.151, 4.893, 6.131], [1.87, 5.605, 8.447], [2.647, 4.184, 8.457], [4.549, 8.046, 6.47], [10.038, 4.964, 7.443], [7.023, 2.618, 9.673], [6.95, 5.296, 10.435], [6.271, 6.622, 9.85], [0.224, 9.252, 5.667], [7.507, 7.684, 9.774], [6.677, 8.81, 7.582], [5.622, 1.314, 11.42], [1.114, 0.074, 6.12], [10.056, 5.0, 5.812], [2.691, 8.866, 8.373], [0.391, 0.531, 7.488], [1.138, 4.784, 11.931], [2.563, 4.021, 11.593], [0.072, 7.45, 7.787], [1.223, 1.496, 5.339], [10.19, 5.806, 9.962], [0.456, 1.118, 12.094], [8.544, 4.627, 5.307], [2.892, 9.482, 9.862], [0.797, 4.043, 5.331], [2.642, 2.471, 12.131], [3.434, 2.932, 5.623], [6.932, 10.15, 9.971], [5.918, 7.465, 7.101], [4.088, 4.281, 7.722], [10.306, 6.548, 5.33], [3.763, 7.573, 12.967], [8.363, 1.619, 7.673], [0.286, 5.98, 8.468], [9.836, 3.318, 10.906], [2.669, 10.062, 6.173], [7.236, 5.052, 12.021], [9.507, 0.617, 8.295], [7.537, 9.067, 8.928], [5.611, 6.534, 8.393], [2.092, 7.518, 6.16], [8.942, 9.605, 8.4], [4.738, 3.371, 6.526], [8.278, 1.419, 11.748], [9.934, 1.073, 9.748], [7.131, 2.637, 8.063], [1.788, 3.089, 7.585], [8.854, 5.335, 12.23], [5.706, 2.26, 7.296], [6.842, 6.506, 6.164], [1.136, 2.975, 15.295], [4.467, 9.675, 10.164], [9.76, 1.726, 11.182], [4.638, 6.362, 12.267], [5.014, 6.977, 10.807], [3.733, 5.01, 12.126], [2.269, 8.41, 10.938], [5.872, 9.469, 12.458], [2.243, 0.451, 10.225], [2.063, 0.983, 11.782], [10.13, 4.855, 11.289], [1.808, 2.898, 5.948], [3.081, 8.616, 6.807], [3.5, 1.869, 15.342], [2.002, 9.049, 24.689], [9.054, 8.045, 21.138], [5.503, 9.047, 24.684], [9.273, 0.05, 21.035], [0.27, 8.656, 20.5], [6.764, 0.565, 14.812], [3.754, 2.65, 24.251], [3.774, 4.972, 19.396], [3.761, 3.529, 20.777], [2.538, 0.069, 17.212], [1.565, 8.414, 16.248], [3.756, 4.119, 22.86], [7.255, 4.118, 22.869], [5.676, 5.915, 19.337], [2.011, 6.606, 24.633], [7.34, 6.93, 19.366], [0.252, 4.122, 22.872], [7.252, 2.645, 24.255], [5.151, 7.507, 20.511], [5.596, 9.94, 21.015], [9.002, 6.605, 24.64], [1.778, 0.835, 19.05], [5.812, 0.554, 19.204], [5.305, 9.424, 17.88], [1.094, 0.261, 14.999], [3.212, 7.934, 18.611], [2.006, 3.798, 24.68], [7.257, 1.393, 22.669], [0.372, 3.537, 20.608], [3.761, 6.647, 22.674], [0.245, 1.396, 22.674], [1.985, 7.584, 20.748], [5.506, 5.236, 23.157], [0.25, 9.368, 22.875], [7.256, 6.646, 22.678], [7.096, 3.258, 15.802], [3.751, 9.367, 22.868], [9.001, 3.796, 24.688], [3.653, 8.906, 20.487], [2.064, 6.141, 19.281], [3.754, 7.898, 24.261], [0.773, 4.104, 16.917], [0.252, 7.901, 24.268], [9.003, 5.237, 23.164], [1.959, 4.872, 21.104], [5.504, 1.353, 24.621], [7.253, 7.898, 24.265], [3.752, 1.392, 22.669], [8.384, 1.088, 17.062], [7.255, 9.365, 22.87], [5.504, 6.603, 24.634], [7.593, 4.677, 17.091], [0.251, 2.649, 24.259], [3.725, 0.181, 19.455], [5.504, 10.481, 23.151], [0.255, 6.648, 22.683], [9.001, 9.048, 24.693], [2.001, 10.484, 23.157], [5.5, 3.795, 24.681], [7.157, 8.343, 20.681], [3.959, 7.387, 15.986], [0.667, 4.646, 18.989], [1.797, 10.109, 20.919], [2.001, 1.357, 24.625], [9.001, 10.485, 23.158], [7.166, 3.332, 20.735], [2.006, 5.238, 23.158], [5.284, 2.312, 20.299], [8.999, 1.354, 24.632], [2.188, 2.399, 20.347], [5.636, 4.754, 21.103], [7.02, 4.281, 18.981], [2.054, 1.619, 15.891], [8.318, 6.564, 16.86], [7.668, 1.698, 19.673], [9.048, 0.53, 19.462], [8.997, 4.14, 21.066], [4.032, 4.885, 15.039], [9.658, 8.71, 15.538], [5.551, 5.57, 17.296], [5.883, 9.62, 14.275], [2.466, 5.411, 17.261], [5.791, 1.504, 17.41], [2.791, 10.276, 12.651], [1.757, 2.368, 17.616], [6.665, 8.376, 14.835], [9.361, 3.92, 17.18], [9.982, 7.321, 16.903], [0.038, 10.015, 18.872], [3.779, 9.076, 16.964], [7.049, 1.571, 16.248], [0.755, 9.108, 14.985], [7.616, 9.801, 19.246], [10.301, 1.905, 19.51], [4.382, 9.725, 15.202], [0.277, 5.976, 16.058], [0.271, 7.353, 18.71], [6.135, 5.946, 12.866], [3.993, 5.729, 16.371]]}, "structure_after_r2SCAN": {"cell_angstrom": [10.5, 10.5, 30.0], "elements": "O Si O Si O O Si Si O Si O Si O O O O Si O O O O Si Si O O O Si O O O O O Si O O O O Si O O O O Si O O Si Si Si O O O Si O O Si O O O O O O Si Si O O O O O Si Si Si Si O O O O O Hf O Hf O Hf O O O O Hf O O O Hf O O O Hf Hf O O O O O Hf O O O Hf O O O O O Hf Hf Hf Hf Hf Hf O O Hf O O O O Hf Hf O Hf O O Hf O Hf O O O O Hf Hf Hf O O O O O V O O V O O O O V O O O O O O Nb O Nb V V O O O O O O V", "tags": "1100011110000011101010000110011010101000100101000000110010011111111111001212111211112212122112111112212212221221121221222122121222221111221212111111111111111111111111111111", "positions_angstrom": [[1.305, 8.257, 13.41], [6.96, 2.214, 11.247], [5.775, 4.204, 5.568], [0.482, 7.724, 6.212], [7.397, 4.171, 7.578], [2.77, 3.765, 9.996], [5.719, 10.222, 11.038], [2.614, 8.597, 12.492], [6.882, 3.492, 12.225], [7.151, 4.893, 6.131], [1.87, 5.605, 8.447], [2.647, 4.184, 8.457], [4.549, 8.046, 6.47], [10.038, 4.964, 7.443], [7.02, 2.607, 9.674], [6.983, 5.291, 10.418], [6.287, 6.612, 9.84], [0.224, 9.252, 5.667], [7.51, 7.685, 9.772], [6.677, 8.81, 7.582], [5.644, 1.29, 11.449], [1.114, 0.074, 6.12], [10.056, 5.0, 5.812], [2.691, 8.866, 8.373], [0.391, 0.531, 7.488], [1.154, 4.764, 11.939], [2.576, 4.002, 11.589], [0.072, 7.45, 7.787], [1.223, 1.496, 5.339], [10.201, 5.794, 9.967], [0.474, 1.101, 12.093], [8.544, 4.627, 5.307], [2.91, 9.475, 9.853], [0.797, 4.043, 5.331], [2.662, 2.452, 12.128], [3.434, 2.932, 5.623], [6.944, 10.154, 9.968], [5.918, 7.465, 7.101], [4.088, 4.281, 7.722], [10.306, 6.548, 5.33], [3.802, 7.56, 12.949], [8.363, 1.619, 7.673], [0.286, 5.98, 8.468], [9.86, 3.303, 10.9], [2.669, 10.062, 6.173], [7.261, 5.04, 12.001], [9.507, 0.617, 8.295], [7.537, 9.067, 8.928], [5.611, 6.534, 8.393], [2.092, 7.518, 6.16], [8.942, 9.605, 8.4], [4.738, 3.371, 6.526], [8.298, 1.412, 11.753], [9.941, 1.056, 9.75], [7.131, 2.637, 8.063], [1.788, 3.089, 7.585], [8.876, 5.314, 12.232], [5.706, 2.26, 7.296], [6.842, 6.506, 6.164], [1.184, 2.794, 15.251], [4.483, 9.667, 10.171], [9.778, 1.714, 11.18], [4.658, 6.335, 12.248], [5.028, 6.952, 10.794], [3.749, 4.991, 12.118], [2.299, 8.384, 10.913], [5.914, 9.417, 12.433], [2.259, 0.437, 10.227], [2.078, 0.966, 11.78], [10.151, 4.838, 11.288], [1.808, 2.898, 5.948], [3.081, 8.616, 6.807], [3.549, 1.672, 15.32], [2.058, 8.857, 24.609], [9.106, 7.843, 21.046], [5.559, 8.855, 24.605], [9.31, -0.158, 20.953], [0.326, 8.465, 20.441], [6.862, 0.392, 14.814], [3.81, 2.458, 24.171], [3.833, 4.772, 19.302], [3.813, 3.357, 20.697], [2.558, -0.114, 17.169], [1.61, 8.248, 16.182], [3.812, 3.927, 22.78], [7.311, 3.926, 22.789], [5.713, 5.75, 19.271], [2.068, 6.414, 24.553], [7.376, 6.764, 19.274], [0.308, 3.93, 22.792], [7.308, 2.453, 24.175], [5.209, 7.326, 20.468], [5.658, 9.755, 20.939], [9.058, 6.413, 24.56], [1.82, 0.66, 18.996], [5.855, 0.393, 19.139], [5.328, 9.263, 17.827], [1.103, 0.114, 14.971], [3.302, 7.715, 18.54], [2.062, 3.606, 24.601], [7.313, 1.201, 22.589], [0.424, 3.365, 20.523], [3.817, 6.455, 22.595], [0.301, 1.204, 22.594], [2.058, 7.405, 20.686], [5.562, 5.044, 23.077], [0.306, 9.176, 22.795], [7.312, 6.454, 22.598], [7.213, 3.079, 15.766], [3.807, 9.175, 22.788], [9.057, 3.604, 24.609], [3.713, 8.721, 20.408], [2.129, 5.965, 19.211], [3.81, 7.706, 24.182], [0.83, 3.93, 16.848], [0.308, 7.709, 24.188], [9.059, 5.045, 23.085], [2.022, 4.699, 21.029], [5.56, 1.161, 24.541], [7.309, 7.706, 24.185], [3.808, 1.2, 22.589], [8.483, 0.915, 17.094], [7.311, 9.173, 22.79], [5.56, 6.411, 24.554], [7.669, 4.526, 17.044], [0.307, 2.457, 24.179], [3.77, 0.013, 19.412], [5.56, 10.289, 23.072], [0.311, 6.456, 22.603], [9.057, 8.856, 24.613], [2.057, 10.292, 23.078], [5.556, 3.603, 24.602], [7.214, 8.167, 20.593], [4.004, 7.211, 15.913], [0.739, 4.466, 18.918], [1.842, 9.926, 20.851], [2.057, 1.165, 24.546], [9.057, 10.293, 23.078], [7.225, 3.164, 20.658], [2.062, 5.046, 23.079], [5.337, 2.14, 20.231], [9.055, 1.162, 24.552], [2.236, 2.223, 20.292], [5.68, 4.582, 21.029], [7.074, 4.122, 18.921], [2.099, 1.439, 15.868], [8.401, 6.404, 16.811], [7.726, 1.523, 19.631], [9.088, 0.335, 19.369], [9.053, 3.978, 20.993], [4.119, 4.71, 14.957], [9.695, 8.522, 15.466], [5.61, 5.403, 17.221], [5.936, 9.496, 14.24], [2.541, 5.212, 17.18], [5.878, 1.359, 17.364], [2.804, 10.245, 12.645], [1.813, 2.2, 17.577], [6.684, 8.212, 14.753], [9.426, 3.765, 17.152], [10.061, 7.155, 16.838], [0.081, 9.831, 18.801], [3.815, 8.896, 16.89], [7.166, 1.407, 16.235], [0.782, 8.966, 14.932], [7.659, 9.629, 19.154], [10.339, 1.725, 19.46], [4.426, 9.577, 15.162], [0.351, 5.806, 15.996], [0.354, 7.176, 18.652], [6.154, 5.926, 12.845], [4.058, 5.546, 16.293]]}, "run_times": ["melt and quench of 2 cells with the learned potential PET-MAD, 64 runs (172 atoms): 3,737 to 7,446 s each on 4 vCPUs (AMD EPYC, Intel Xeon).", "r²SCAN relaxation, 128 runs (172 atoms): 113 to 1,363 s each on 16 vCPUs (AMD EPYC, Intel Xeon).", "HSE06 single point, 4 runs (172 atoms): 660 to 1,230 s each on 16 vCPUs (AMD EPYC, Intel Xeon)."]}